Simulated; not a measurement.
{"formula": "BaPuO2(TeO3)2", "space_group": "C2/m", "property": "effective masses", "method": {"name": "r²SCAN+rVV10 without spin–orbit coupling or phonons, as the bare bands' conductivity masses, averaged over each edge's carriers at 300 K", "program": "The DFT code and BoltzTraP2 26.3.1"}, "notes": ["The layers lie in the bc plane.", "A carrier's mass is the harmonic mean over directions.", "The distance to the next band is the least at one k-point, among the states within 0.1 eV of the edge.", "A density-of-states mass is that of one band with both spins which would hold as many carriers.", "The moments are held in their order, which a real crystal may have lost at 300 K. Another order, even of nearly the same energy, can halve or double a heavy mass.", "Values are capped at 50 mₑ. A heavier mass is only rough, and the interpolation's noise can make it far too light.", "In reality an actinide's 5f bands are much changed by spin–orbit coupling and by correlation, which are left out, so the figures for any edge that is made of them are only a rough guide.", "Coordinates of k are in the reciprocal axes of the conventional cell.", "The remaining notes are on the crystal's structure and ground state.", "A partly filled 5f shell has several states in r²SCAN, and a calculation can end in one that is up to 0.1 eV per atom above the lowest, with another gap and another ranking of the magnetic orders.", "r²SCAN puts the filled 5f levels of plutonium too high and the empty ones too low, so the real gap may be much wider than r²SCAN's, as it was by 1.5 to 2 eV in our tests of three dioxides.", "With spin–orbit coupling a gap in r²SCAN+rVV10 is usually too narrow, so it needn't be nearer the real one than the gap without.", "r²SCAN+rVV10 can choose the wrong magnetic order, or give one to a crystal that really has none."], "caution": "Some of these results are doubtful; see the notes after them.", "structure": {"cell": {"a": 13.401, "b": 5.672, "c": 5.662, "beta": 111.39}, "sites": [["Ba", "2a", 0, 0, 0], ["Pu", "2d", 0, 0.5, 0.5], ["Te", "4i", 0.2142, 0, 0.713], ["O", "4i", 0.1854, 0, 0.3702], ["O", "4i", 0.4383, 0, 0.7314], ["O", "8j", 0.1146, 0.2309, 0.7356]], "relaxed_in": "r²SCAN+rVV10", "starting_structure": "a calculated one from the Alexandria database"}, "values": {"electron_mass_mₑ": 6.1, "electron_masses_by_direction_mₑ": {"along b": 2.2, "along c": 28, "normal to the bc plane": "over 50"}, "electron_mass_within_layers_mₑ": 4.1, "electron_density_of_states_mass_mₑ": 7.1, "effective_density_of_conduction_states_at_300_K_per_cm3": 4.7e+20, "conduction_bottom_at": "zone-boundary point k = (0.5, 0.5, 0)", "distance_to_the_next_conduction_band_of_its_spin_eV": 0.13, "distance_to_the_conduction_bottom_of_the_other_spin_eV": 0.46, "hole_mass_mₑ": 16, "hole_masses_by_direction_mₑ": {"along b": 8.2, "at 9° from the normal to the bc plane": 27, "at 9° from c": 30}, "hole_mass_within_layers_mₑ": 13, "hole_density_of_states_mass_mₑ": 12, "effective_density_of_valence_states_at_300_K_per_cm3": 9.9e+20, "valence_top_at": "zone-boundary point k = (1, 0, 0)", "distance_to_the_next_valence_band_of_its_spin_eV": 0.18, "distance_to_the_valence_top_of_the_other_spin_eV": 0.31}, "ground_state": {"method": "r²SCAN+rVV10", "program": "dft", "energy_above_hull_meV_per_atom": 109, "magnetic_order": "ferromagnetic", "kind_of_order_is_decided_in_this_method": false}, "notes_on_the_results": {"notes": ["Electrons, whose edge lies at the zone-boundary point k = (0.5, 0.5, 0): 2.21 mₑ along b, 28.1 along c and 1100 normal to the bc plane, with a harmonic mean of 6.13. Within the layers the mass runs from 2.21 mₑ along b to 28.1 along c, with a harmonic mean of 4.09. Their density-of-states mass, that of one band with both spins which would hold as many carriers as all their valleys do, is 7.06 mₑ. At the edge's own wavevector, the next band of its spin lies 0.25 eV higher. Among the states within 0.1 eV of the edge, that vertical distance falls to about 0.13 eV. The other spin's edge lies about 0.46 eV higher.", "HSE06 puts the valence top at zone-boundary point k = (0.5, 0.5, −0.5), so the holes' masses may differ from these.", "The gap of these bands, 1.43 eV, is well under HSE06's, 2.82, so their edges may be other states than the real ones, or have other shapes.", "The remaining notes are on the crystal's structure and ground state.", "The ground state's moments on plutonium are the spins alone, without the orbital moments that spin–orbit coupling brings. The real moments on plutonium, and their order, may be quite different, or they may vanish.", "The magnetic order is undecided, since the lowest states are too close to rank with confidence."], "on_the_method": {"known_error": "We have no test on magnets or on bands as narrow as its electrons' and holes', whose masses depend strongly on the functional, and whose real carriers often hop as small polarons."}}, "run_times": {"this_property": ["r²SCAN+rVV10 single point with band energies, 5 runs (12 atoms, 240 k-points, spin-polarised): from 32 s (bands at 320 k-points) to 56 s (bands at 293 k-points) on 16 vCPUs, summing to 3.5 min.", "BoltzTraP2, band interpolation and Boltzmann transport (12 atoms, 6 bands, 333 irreducible k-points): 5 s on 4 vCPUs (AMD EPYC).", "Together these used 57 vCPU-minutes."]}}